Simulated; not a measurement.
{"formula": "LiSr3AuO6", "space_group": "R-3c", "property": "effective masses", "method": {"name": "r²SCAN without spin–orbit coupling or phonons, as the bare bands' conductivity masses, averaged over each edge's carriers at 300 K", "program": "The DFT code and BoltzTraP2 26.3.1"}, "notes": ["A carrier's mass is the harmonic mean over directions.", "The distance to the next band is the least at one k-point, among the states within 0.1 eV of the edge.", "Spin–orbit coupling on its heavy atoms can change the masses markedly.", "Coordinates of k are in the reciprocal axes of the conventional cell.", "The remaining notes are on the crystal's structure and ground state.", "In our tests on compounds of Rh, Ir, Pd, Pt or Au with oxygen or a halogen, the gap in r²SCAN was typically 30 to 50% narrower than HSE06's, which may itself be too wide."], "caution": "Some of these results are doubtful; see the notes after them.", "values": {"electron_mass_mₑ": 4.4, "electron_masses_by_direction_mₑ": {"in the ab plane": 4.1, "along c": 5.2}, "electron_density_of_states_mass_mₑ": 7.5, "effective_density_of_conduction_states_at_300_K_per_cm3": 5.2e+20, "conduction_bottom_at": "Γ", "distance_to_the_next_conduction_band_eV": 0.0, "hole_mass_mₑ": 3.1, "hole_masses_by_direction_mₑ": {"in the ab plane": 3.1, "along c": 2.9}, "hole_density_of_states_mass_mₑ": 5.9, "effective_density_of_valence_states_at_300_K_per_cm3": 3.6e+20, "valence_top_at": "zone-boundary point k = (0.5, 0.5, 0)", "distance_to_the_next_valence_band_eV": 0.04}, "structure": {"cell": {"a": 9.657, "c": 11.214}, "sites": [["Li", "6a", 0, 0, 0.25], ["Sr", "18e", 0.3597, 0, 0.25], ["Au", "6b", 0, 0, 0], ["O", "36f", 0.0225, 0.1768, 0.3927]], "relaxed_in": "r²SCAN", "starting_structure": "a calculated one from the Open Quantum Materials Database"}, "ground_state": {"method": "r²SCAN", "program": "dft", "energy_above_hull_meV_per_atom": 0, "magnetic_order": "none"}, "notes_on_the_results": {"notes": ["Two bands meet at the conduction bottom, to within 5 meV."], "on_the_method": {"known_error": "We have no test on bands as narrow as its electrons' and holes', whose masses depend strongly on the functional, and whose real carriers often hop as small polarons."}}, "run_times": {"this_property": ["r²SCAN single point with band energies (22 atoms, 32 k-points, bands at 28 k-points): 18 s on 4 vCPUs (AMD EPYC).", "r²SCAN single point with band energies, 4 runs (22 atoms, 32 k-points): from 15 s to 23 s (both of those: bands at 320 k-points) on 16 vCPUs (AMD EPYC), summing to 73 s.", "BoltzTraP2, band interpolation and Boltzmann transport (22 atoms, 13 bands, 433 irreducible k-points): 8 s on 4 vCPUs (AMD EPYC).", "Together these used 21 vCPU-minutes."]}}